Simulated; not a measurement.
{"formula": "BaErCuSe3", "space_group": "Cmcm", "property": "large polarons", "method": {"name": "r²SCAN+rVV10, by Fröhlich's model and Feynman's solution of it, from the band masses, the Born charges and the vibrations at Γ, with the response to a field in r²SCAN", "program": "our DFT code", "known_error": "In our tests on six simple semiconductors and halides, the electrons' coupling lay within 20% of the value that follows from measurements in five (listed by Devreese, arXiv:cond-mat/0004497) and was half of it in CuCl (whose measured phonon we took from memory), and holes, edges of d or f bands and compounds of Pb, Bi or Po weren't tested; none of those tests used our PAW files with 4f in the core."}, "notes": ["Spin–orbit coupling is left out. Where an edge is made of the levels of Se, other than s levels, it can change that carrier's mass severalfold, and the other values change with the mass.", "With 4f held in the core, the band edges are those of the other electrons, and the real crystal may have a 4f level between them.", "Masses are in electron masses, at the polar phonons' energy from each band edge, and α is the Fröhlich coupling. The model leaves out short-range forces, which can trap a carrier whatever its α.", "Here k is in the reciprocal vectors of the cell that is given.", "The remaining notes are on the crystal's structure and ground state.", "Er is calculated as trivalent, with its 4f electrons held in the core, so their moment and levels are left out. Its PAW file is pslibrary's, regenerated with an added f projector that was set by agreement with VASP.", "r²SCAN+rVV10 puts Cu's and Ag's filled d levels too high, so such a compound's gap is typically 0.6 to 1.1 eV too narrow, and can close."], "caution": "Some of these results are doubtful; see the notes after them.", "values": {"electron_frohlich_coupling": 1.49, "electron_polaron_binding_meV": 33, "electron_polaron_mass_m_e": 0.73, "hole_frohlich_coupling": 1.55, "hole_polaron_binding_meV": 34, "hole_polaron_mass_m_e": 0.75, "mean_longitudinal_polar_phonon_meV": 22}, "structure": {"cell": {"a": 4.121, "b": 13.897, "c": 10.49}, "sites": [["Ba", "4c", 0, 0.2536, 0.25], ["Er", "4a", 0, 0, 0], ["Cu", "4c", 0, 0.5329, 0.25], ["Se", "4c", 0, 0.9325, 0.25], ["Se", "8f", 0, 0.366, 0.5594]], "relaxed_in": "r²SCAN+rVV10", "starting_structure": "a calculated one from the Open Quantum Materials Database"}, "ground_state": {"method": "r²SCAN+rVV10", "program": "our DFT code", "energy_above_hull_meV_per_atom": 0, "magnetic_order_without_4f_moments": "none"}, "notes_on_the_results": {"notes": ["ε∞ is 6.79 and ε₀ is 14.3, and 1/ε∞ − 1/ε₀, as a mean over directions, is 0.0774. The longitudinal polar modes that screen most lie between 14 and 26 meV.", "Electrons, at the zone-boundary point k = (0, 1, 0): the conductivity mass is 0.54, and α uses ⟨√m⟩² = 0.58. Summed over the polar modes, α is 1.49, and with a mean phonon of 22 meV the length √(ħ/2mω) is 17.4 Å. The polaron is bound by 33.2 meV, and its mass is 0.73.", "Holes, at Γ: the conductivity mass is 0.52, and α uses ⟨√m⟩² = 0.62. Summed over the polar modes, α is 1.55, and with a mean phonon of 22 meV the length √(ħ/2mω) is 16.8 Å. The polaron is bound by 34.4 meV, and its mass is 0.75. With the band's anisotropy, the coupling is taken to add to the polaron's mass as α = 1.90 would in a round band. By direction and band, the masses run from about 0.24 to 1.2 or more, so one mass stands for them only roughly.", "With so narrow a calculated gap, ε∞ and a light band's mass can be far off, and the polarons' values with them."]}, "run_times": {"this_property": ["Our DFT code, r²SCAN+rVV10 finite-difference Γ-point phonons with their ground state (12 atoms, 96 k-points): 7.5 min on 16 vCPUs (AMD EPYC).", "Our DFT code, r²SCAN DFPT permittivity and Born charges with their ground state (12 atoms, 96 k-points, 96-point k-mesh for the field's response in a reduced basis): 6.2 min on 16 vCPUs (AMD EPYC).", "Our DFT code, r²SCAN+rVV10 single point with band energies, 2 runs (12 atoms, 48 k-points, bands at 56 k-points): 10 to 12 s each on 16 vCPUs (AMD EPYC).", "Together these used 3.8 vCPU-hours."]}}